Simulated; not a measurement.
{"formula": "Cs3Rb3AlF8", "space_group": "R-3m", "property": "orbital make-up of the electronic states", "method": {"name": "r²SCAN, with Löwdin's projections of the states", "program": "our DFT code", "known_error": "In our tests on 61 crystals, our DFT code and VASP agreed within 0.05 eV on a centre and 1 point on a share nine times in ten, but another choice of orbitals often changes a share by 10 to 60% of itself, and typically moves a centre by 0.1 eV, or by 0.3 for an early metal's d and 0.7 for a metal's p."}, "notes": ["Our DFT code projects the states on free atoms' orbitals, made orthogonal by Löwdin's method, and our own script averages over energy, so counts and shares are approximate.", "A shell's centre is the mean energy of the middle 80% of its filled states, over all its element's atoms, and its marks are the means around their 10% and 90% points. Its count includes its share of the bonds, so a formally empty shell has one too.", "What a shell has below the lowest energy that is counted, as in the 2s bands of N, O and F, is left out, so its count can be short.", "Energies are from the Fermi level, and states are counted down to −12 eV, or −17 for Cs 5p and Rb 4p. A shell may have gaps between its marks, so its centre is a mean and needn't be a level. Weight in a distant band can pull a mark far out, and the centre too.", "Densities of states are of both spins, and are converged to about 5%, except beside narrow peaks and in dips. Those at the Fermi level are averaged over about 0.1 eV, so beside a steep edge they take in its tail.", "The empty d shells of Cs and Rb aren't projected on, though those of Ca, Sr and Ba are. So the other atoms' figures take in part of that weight, and can read up to about a fifth higher than they would beside one of those three.", "These states are calculated without spin–orbit coupling, which would split Cs 5p and Rb 4p.", "The remaining notes are on the crystal's structure and ground state.", "Without a U, r²SCAN can turn an insulating oxide or halide with moments into a metal.", "r²SCAN can give a metal moments that are too large, or that the real one lacks, and can choose the wrong order."], "caution": "Some of these results are doubtful; see the notes after them.", "values": {"filled_shells": {"Cs 5p": {"electrons_per_atom": 5.9, "centre_eV": -10.87, "lower_mark_eV": -11.4, "upper_mark_eV": -10.0}, "Rb 4p": {"electrons_per_atom": 6.0, "centre_eV": -13.26, "lower_mark_eV": -13.4, "upper_mark_eV": -13.1}, "Al 3p": {"electrons_per_atom": 0.5, "centre_eV": -8.26, "lower_mark_eV": -9.0, "upper_mark_eV": -7.8}, "F 2p": {"electrons_per_atom": 5.8, "centre_eV": -6.71, "lower_mark_eV": -8.4, "upper_mark_eV": -5.9}}, "states_at_the_fermi_level_per_eV_per_atom": 0.1, "mean_states_per_eV_per_atom_in_ranges_from_the_fermi_level": {"−1.5 to 0 eV": 0.044, "−0.3 to 0 eV": 0.12, "0 to 0.3 eV": 0.049, "0 to 1.5 eV": 0.083}, "shares_at_the_fermi_level_percent": {"F 2p": 1, "the rest": 98}, "states_at_the_fermi_level_per_eV_per_atom_of_its_element": {"Al 3p": 0.005, "F 2p": 0.003}}, "structure": {"cell": {"a": 7.927, "c": 20.193}, "sites": [["Cs", "9d", 0.5, 0, 0.5], ["Rb", "9e", 0.5, 0, 0], ["Al", "3a", 0, 0, 0], ["F", "6c", 0, 0, 0.2572], ["F", "18h", 0.1093, 0.8907, 0.052]], "relaxed_in": "r²SCAN", "starting_structure": "a calculated one from the Alexandria database"}, "ground_state": {"method": "r²SCAN", "program": "our DFT code", "energy_above_hull_meV_per_atom": 49, "magnetic_order": "ferromagnetic", "kind_of_order_is_decided_in_this_method": false}, "notes_on_the_results": {"notes": ["Within 1.5 eV of the Fermi level the density of states, per eV and atom and averaged over about 0.1 eV, is highest (0.23) at the upper end of that range. Unaveraged, it is under 0.002, as in a gap or a very light band, from about −5.76 to −1.01 eV.", "The rest of the states lies in shells that aren't named, such as most elements' outer s, or in no orbital, as between the atoms. At the Fermi level it is so large that the named shells are a poor description. Most metals' empty p shells aren't projected on, so their neighbours' counts and shares take in part of that weight.", "The remaining notes are on the crystal's structure and ground state.", "The magnetic order is undecided, since no order with opposed spins was tried.", "The ground state's Fermi level lies about 1.1 eV above a gap of about 4.7 eV, with 1 electron between them for every 15 atoms."]}, "run_times": {"this_property": ["Our DFT code, r²SCAN single point with density of states (15 atoms, 6×6×6 k-mesh, 10×10×10 k-mesh for the density of states, spin-polarised): 97 s on 16 vCPUs (Intel Xeon)."]}}